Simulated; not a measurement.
{"formula": "LaZnIn", "space_group": "P6_3/mmc", "property": "orbital make-up of the electronic states", "method": {"name": "r²SCAN, with Löwdin's projections of the states", "program": "our DFT code", "known_error": "In our tests on 61 crystals, our DFT code and VASP agreed within 0.05 eV on a centre and 1 point on a share nine times in ten, but another choice of orbitals often changes a share by 10 to 60% of itself, and typically moves a centre by 0.1 eV, or by 0.3 for an early metal's d and 0.7 for a metal's p."}, "notes": ["Our DFT code projects the states on free atoms' orbitals, made orthogonal by Löwdin's method, and our own script averages over energy, so counts and shares are approximate.", "A shell's centre is the mean energy of the middle 80% of its filled states, over all its element's atoms, and its marks are the means around their 10% and 90% points. Its count includes its share of the bonds, so a formally empty shell has one too.", "In our tests against measurement (in arXiv:1505.05245 and arXiv:2007.11150), r²SCAN put the d states of Zn and Cd 1.6 to 3.2 eV too high.", "Energies are from the Fermi level, and states are counted down to −12 eV, or −17 for La 5d, Zn 3d, In 5s and In 5p. A shell may have gaps between its marks, so its centre is a mean and needn't be a level. Weight in a distant band can pull a mark far out, and the centre too.", "Densities of states are of both spins, and are converged to about 5%, except beside narrow peaks and in dips. Those at the Fermi level are averaged over about 0.1 eV, so beside a steep edge they take in its tail.", "The rest of the states lies in shells that aren't named, such as most elements' outer s, or in no orbital, as between the atoms. Most metals' empty p shells aren't projected on, so their neighbours' counts and shares take in part of that weight.", "The d shell of La is wide enough to take in part of the neighbours' states, so its weight in the filled states and at the Fermi level can be too high.", "The f shell of La is empty in the free atom, so its count is mixed in from other states, and its weight in the filled states and at the Fermi level depends much on the projection.", "These states are calculated without spin–orbit coupling, which would split In 5p.", "The remaining notes are on the crystal's structure and ground state.", "A real form can lie above another if it is made at high pressure or temperature. DFT can also misrank two forms, as r²SCAN puts rutile above anatase, and hcp Co above bcc."], "caution": "The crystal's structure or ground state is in some doubt; see the notes after the results.", "values": {"filled_shells": {"La 5d": {"electrons_per_atom": 2.3, "centre_eV": -1.83, "lower_mark_eV": -5.7, "upper_mark_eV": -0.2}, "La 4f": {"electrons_per_atom": 0.1, "centre_eV": -1.21, "lower_mark_eV": -4.1, "upper_mark_eV": -0.2}, "Zn 3d": {"electrons_per_atom": 9.9, "centre_eV": -7.31, "lower_mark_eV": -7.5, "upper_mark_eV": -7.2}, "In 5s": {"electrons_per_atom": 1.3, "centre_eV": -5.58, "lower_mark_eV": -7.5, "upper_mark_eV": -2.8}, "In 5p": {"electrons_per_atom": 2.7, "centre_eV": -1.6, "lower_mark_eV": -4.6, "upper_mark_eV": -0.3}}, "states_at_the_fermi_level_per_eV_per_atom": 0.36, "mean_states_per_eV_per_atom_in_ranges_from_the_fermi_level": {"−1.5 to 0 eV": 0.73, "−0.3 to 0 eV": 0.68, "0 to 0.3 eV": 0.54, "0 to 1.5 eV": 0.53}, "shares_at_the_fermi_level_percent": {"La 5d": 62, "In 5p": 24, "La 4f": 4, "Zn 3d": 1, "In 5s": 1, "the rest": 8}, "states_at_the_fermi_level_per_eV_per_atom_of_its_element": {"La 5d": 0.67, "La 4f": 0.046, "Zn 3d": 0.008, "In 5s": 0.006, "In 5p": 0.26}}, "structure": {"cell": {"a": 4.744, "c": 8.02}, "sites": [["La", "2a", 0, 0, 0], ["Zn", "2c", "1/3", "2/3", 0.25], ["In", "2d", "1/3", "2/3", 0.75]], "relaxed_in": "r²SCAN", "starting_structure": "a calculated one from the Materials Project"}, "ground_state": {"method": "r²SCAN", "program": "our DFT code", "energy_above_hull_meV_per_atom": 39, "magnetic_order": "ferromagnetic", "kind_of_order_is_decided_in_this_method": false}, "notes_on_the_results": {"notes": ["Within 1.5 eV of the Fermi level the density of states, per eV and atom and averaged over about 0.1 eV, is highest (1.00) at −0.30 eV. It stays above half of that from −1.68 to −0.12 eV. Within 1.5 eV of the Fermi level it is lowest (0.36) at the Fermi level.", "The remaining notes are on the crystal's structure and ground state.", "The crystal lies 39 meV per atom above another structure of this formula, one from our own calculations in space group P6_3mc.", "DFT often gives a metal weak moments that the real one lacks, so this one's may not be real."]}, "run_times": {"this_property": ["Our DFT code, r²SCAN single point with density of states (6 atoms, 405 k-points, 2,048-point k-mesh for the density of states, spin-polarised): 18 s on 16 vCPUs (AMD EPYC)."]}}